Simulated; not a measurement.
{"formula": "AgAlCr4Se8", "space_group": "F-43m", "property": "band gap", "method": {"name": "HSE06, without phonons or spin–orbit coupling", "program": "dft", "known_error": "In our tests on 44 magnetic insulators of 3d metals, HSE06 missed the measured gap, mostly an edge of absorption, by 0.7 eV on average, and was usually too wide."}, "notes": ["The least direct gap is taken within one spin.", "HSE06 can open a false gap in a magnetic chalcogenide, pnictide or intermetallic compound of V, Cr, Fe, Co or Ni that is really a metal, or make a real gap far too wide: in one of our tests three times the measured one.", "The remaining notes are on the crystal's structure and ground state.", "r²SCAN can choose the wrong magnetic order, or give one to a crystal that really has none."], "structure": {"cell": {"a": 10.638}, "sites": [["Ag", "4a", 0, 0, 0], ["Al", "4c", 0.25, 0.25, 0.25], ["Cr", "16e", 0.6285, 0.6285, 0.6285], ["Se", "16e", 0.3825, 0.3825, 0.3825], ["Se", "16e", 0.8615, 0.8615, 0.8615]], "relaxed_in": "r²SCAN", "starting_structure": "a calculated one, made by putting other elements into a structure from the Materials Project or the Crystallography Open Database and relaxing it with the learned potential PET-OMat"}, "values": {"band_gap_eV": 1.35, "gap_type": "indirect", "valence_top_at": "Γ", "conduction_bottom_at": "X", "least_direct_gap_eV": 1.4, "least_direct_gap_at": "Γ"}, "ground_state": {"method": "r²SCAN", "program": "dft", "energy_above_hull_meV_per_atom": 0, "band_gap_eV": 0.93, "magnetic_order": "ferromagnetic"}, "notes_on_the_results": {"notes": ["Both edges belong to the majority spin."]}, "run_times": {"this_property": ["HSE06 single point with band energies (14 atoms, 3×3×3 k-mesh, bands at 4 k-points, spin-polarised): 86 s on 16 vCPUs (AMD EPYC).", "PBEsol+U single point, 6 runs (14 atoms, 2×2×2 k-mesh, spin-polarised): 9 to 15 s each on 4 vCPUs (AMD EPYC), summing to 71 s.", "PBEsol+U search for the lowest filling of the orbitals (14 atoms, 2×2×2 k-mesh, spin-polarised, light settings): 6 s on 4 vCPUs (AMD EPYC).", "HSE06 single point with band energies (14 atoms, 3×3×3 k-mesh, bands at 4 k-points, spin-polarised): 2.6 min on 16 vCPUs (AMD EPYC).", "Together these used 69 vCPU-minutes."]}}